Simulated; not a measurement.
{"formula": "TiNiSb", "space_group": "F-43m", "property": "phonon-limited electrical resistivity", "method": {"name": "An attempt at harmonic phonons and their coupling to the electrons by linear response in r²SCAN, without spin–orbit coupling, and then at the Boltzmann equation, whose result our own script scales to the converged plasma energy", "program": "dft", "known_error": "In our tests it gave 0.35 to 1.6 times the measured resistivities of 37 compounds, and typically 0.85 times."}, "notes": ["Spin fluctuations are left out, and if they are strong here they would add to the resistivity."], "caution": "Some of these results are doubtful; see the notes after them.", "structure": {"cell": {"a": 5.917}, "sites": [["Ti", "4a", 0, 0, 0], ["Ni", "4c", 0.25, 0.25, 0.25], ["Sb", "4b", 0.5, 0.5, 0.5]], "relaxed_in": "r²SCAN", "starting_structure": "a measured one from the Crystallography Open Database"}, "values": {"resistivity_300K_microohm_cm": null}, "ground_state": {"method": "r²SCAN", "program": "dft", "energy_above_hull_meV_per_atom": 52, "magnetic_order": "antiferromagnetic"}, "notes_on_the_results": {"notes": ["No value is given. The ground state has moments, which a run in PBEsol didn't keep, and this calculation is of the crystal without them.", "The run's numbers follow all the same. They may be far off.", "The DFT code relaxed the crystal again in r²SCAN, where its volume is 0.3% smaller. Linear response gave its harmonic phonons and their coupling to the electrons, on a mesh that stands for a supercell 13 Å wide. The electrons' smearing of 0.4 eV, with which the phonons were calculated, can hide a weak charge-density wave. For the sums over the Fermi surface, the phonons and their coupling were interpolated onto a much denser mesh.", "By the Boltzmann equation, phonons give a perfect crystal 48.4 μΩ cm at 300 K.", "Carriers, in r²SCAN: a plasma energy of 3.63 eV, 1.00 states per eV per atom at the Fermi level, and a root mean square speed of 0.30 × 10⁶ m/s.", "Scattering: λ = 0.48, and λ_tr = 0.58 with each collision counted by how much it turns the current. Half of λ_tr comes from phonons under 17.0 meV. The lifetime, by Drude's formula, is 7.67 fs.", "In μΩ cm, the resistivity is 1207 λ_tr over the square of the plasma energy in eV, times 0.96 for how fully 300 K excites the phonons, and times 0.95 for the rest: the current favours the states that scatter least, and the bands change within kT of the Fermi level. With only the temperature and the phonons' excitation changed, as in Ziman's formula, it rises by 0.363% per K at 300 K, and falls to 7.39 μΩ cm at 77 K, where that formula errs high. Half of the resistivity at 77 K comes from phonons under 14.5 meV.", "The mean free path, weighted by the current, is 2.50 nm. That is so short that a real crystal's resistivity would begin to saturate, below this value. A square wire 8 nm wide along an edge of the cubic cell would have 58.6 μΩ cm, if its walls scatter every electron diffusely. Wires in other directions may differ: in our two tests on cubic metals, they gave up to 7% more in NiAl, and about twice as much in ReO₃.", "By Drude's formula, the resistivity is scaled from the plasma energy on the Fermi surface's mesh to the converged one. The mean free path isn't scaled, and its change with the mesh isn't given. With an eighth of the points on the mesh for the Fermi surface, the resistivity comes out within 1%, and the wire's differs by 1%. The full mesh's density of states is within 3% of the converged one. The phonons' own mesh wasn't refined. The phonons were calculated directly at none of the wavevectors that would double the primitive cell, so an instability there could be missed.", "The remaining notes are on the crystal's structure and ground state.", "Learned potentials relaxed some other structures of this formula and put them higher, and DFT didn't calculate them, so one may still be lower.", "DFT often gives a metal weak moments that the real one lacks, so this one's may not be real."]}, "run_times": {"this_property": ["r²SCAN single point (3 atoms, 6×6×6 k-mesh): 4 s on 4 vCPUs (AMD EPYC).", "r²SCAN relaxation, 2 runs (3 atoms): 7 s (9×9×9 k-mesh, 4 steps) and 10 s (16×16×16 k-mesh, 2 steps) on 4 vCPUs (AMD EPYC).", "r²SCAN DFPT electron–phonon coupling with its ground state, Boltzmann resistivity and Eliashberg equations (3 atoms, 9×9×9 k-mesh, 3×3×3 q-mesh, 24×24×24 fine k- and q-mesh): 4.5 min on 16 vCPUs (AMD EPYC).", "Together these used 73 vCPU-minutes."]}}